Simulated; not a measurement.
{"formula": "CsAuO", "space_group": "I4/mmm", "property": "pair of antisites", "of": {"defect": "Au and Cs on each other's sites", "charge": 0}, "method": {"name": "r²SCAN+rVV10 supercell, relaxed in a fixed cell", "program": "dft", "known_error": "It wasn't checked against measurement; in our tests larger cells changed it by up to 0.52 eV, and may change it by more where the two atoms aren't neighbours or leave their sites."}, "notes": ["Only the neutral defect was calculated, though in a crystal with a gap a charged one may cost less.", "The values leave out spin–orbit coupling.", "The remaining notes are on the crystal's structure and ground state.", "In our tests on compounds of Rh, Ir, Pd, Pt or Au with oxygen or a halogen, the gap in r²SCAN+rVV10 was typically 30 to 50% narrower than HSE06's, which may itself be too wide."], "caution": "Some of these results are doubtful; see the notes after them.", "values": {"energy_to_exchange_two_nearby_atoms_eV": null}, "structure": {"cell": {"a": 10.092, "c": 6.137}, "sites": [["Cs", "8i", 0.2981, 0, 0], ["Au", "8h", 0.3532, 0.3532, 0], ["O", "8j", 0.2163, 0.5, 0]], "relaxed_in": "r²SCAN+rVV10", "starting_structure": "a calculated one from the Materials Project"}, "ground_state": {"method": "r²SCAN+rVV10", "program": "dft", "energy_above_hull_meV_per_atom": 0, "magnetic_order": "none"}, "notes_on_the_results": {"notes": ["Its energy isn't settled. Of the 30 atoms over 5.0 Å away, it moves 3 by more than the 0.5 Å that is allowed. The largest such move is O's 0.69 Å, so the supercell may be too small for it, or the crystal unstable. In a supercell of 60 atoms that repeats every 10.1 Å, the calculation gave 2.54 eV for the exchange of Au–Cs (3.73 Å). A lone swap's energy in this crystal may be very different, so nothing here counts as a value. A learned potential (PET-OMat) gave DFT its first guess.", "The remaining notes are on the crystal's structure and ground state.", "Learned potentials relaxed some other structures of this formula and put them higher, and DFT didn't calculate them, so one may still be lower."]}, "run_times": {"this_property": ["The learned potential PET-OMat, relaxations of a supercell with an antisite pair (60 atoms, 2 defect positions): 2.0 min on 16 vCPUs (AMD EPYC).", "r²SCAN+rVV10 relaxation in a fixed cell, 3 runs (60 atoms, 9 k-points): from 1.8 min (6 steps) to 3.4 min (14 steps) on 16 vCPUs (Intel Xeon), summing to 7.0 min.", "r²SCAN+rVV10 single point, 5 runs (60 atoms, 9 k-points): from 31 s to 92 s (spin-polarised) on 16 vCPUs (Intel Xeon), summing to 6.3 min.", "r²SCAN+rVV10 single point (12 atoms, 45 k-points): 14 s on 4 vCPUs (Intel Xeon).", "Together these used 4.1 vCPU-hours.", "Its runs, timed or not, include those on the perfect crystal."]}}